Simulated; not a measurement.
{"formula": "LiAlSe2", "space_group": "Pna2_1", "property": "band gap", "method": {"name": "HSE06, without phonons or spin–orbit coupling, but for the values that name the coupling", "program": "dft"}, "notes": ["The change that spin–orbit coupling makes to the gap is from HSE06 made self-consistent with it."], "values": {"band_gap_eV": 4.17, "gap_type": "direct", "valence_top_at": "Γ", "conduction_bottom_at": "Γ", "least_direct_gap_eV": 4.17, "band_gap_with_spin_orbit_eV": 4.05, "least_direct_gap_with_spin_orbit_eV": 4.05}, "measured": ["Measured: band gap 3.6 eV (powder, optical band gap)."], "structure": {"cell": {"a": 6.855, "b": 8.284, "c": 6.563}, "sites": [["Li", "4a", 0.0865, 0.1221, 0], ["Al", "4a", 0.0733, 0.626, 0.0037], ["Se", "4a", 0.0644, 0.616, 0.3692], ["Se", "4a", 0.0943, 0.1369, 0.39]], "relaxed_in": "r²SCAN", "starting_structure": "a measured one from the Crystallography Open Database"}, "ground_state": {"method": "r²SCAN", "program": "dft", "energy_above_hull_meV_per_atom": 0, "band_gap_eV": 3.81, "magnetic_order": "none"}, "notes_on_the_results": {"on_the_method": {"known_error": "In our tests on crystals other than halides to which it gave 4 to 6 eV, HSE06 missed 14 measured band gaps by 0.4 eV on average, nearly always too narrow, and 28 edges of absorption by as much, either way."}}, "run_times": {"this_property": ["HSE06 single point with band energies, 2 runs (16 atoms): 42 s (12 k-points, bands at 11 k-points) and 46 s (3×3×3 k-mesh, bands at 12 k-points) on 16 vCPUs (AMD EPYC).", "r²SCAN+SOC single point with band energies (16 atoms, 3×3×3 k-mesh, with a search for the band edges over many further k-points): 18 s on 16 vCPUs (AMD EPYC).", "HSE06+SOC single point (16 atoms, 12 k-points): 82 s on 16 vCPUs (AMD EPYC).", "Together these used 50 vCPU-minutes."]}}